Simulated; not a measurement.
{"formula": "PrYCu2O4", "space_group": "P-3m1", "property": "relaxed structure and formation energy", "method": {"name": "r²SCAN", "program": "our DFT code", "known_error": "On compounds of trivalent lanthanides with 4f in the core in our tests, it missed measured volumes by 1.5% and five formation enthalpies by 0.1 eV per atom on average. Its competing phases and elements may have used any of our builds. Put on one zero, their energies agreed within 0.13 meV per atom in nine of ten, but about one magnetic run in fifty ended in another state."}, "notes": ["A learned potential took the relaxation's first steps, and DFT finished it. No distortion of lower symmetry was looked for, except any that an order of spins or orbitals brings, so the crystal may be unstable against one.", "The hull is built from a list of measured and predicted phases of these elements, in the same method. Most of those were relaxed by a learned potential and then loosely by DFT, which in a few left the potential's cell as it was.", "A label such as O1 counts that element's sites, in the structure's order.", "The formation energy is relative to double hcp Pr, hcp Y (ferromagnetic in r²SCAN, unlike the real metal; the moments lower that metal by about 40 meV per Y atom), fcc Cu and O₂ molecules.", "Our list of phases has no other structure of this formula, so none was compared.", "Pr is calculated as trivalent, with its 4f electrons held in the core, so their moment and levels are left out. Its PAW file is pslibrary's, regenerated with an added f projector that was set by agreement with VASP.", "r²SCAN puts Cu's and Ag's filled d levels too high, so such a compound's gap is typically 0.8 to 1.5 eV too narrow, and can close."], "values": {"formation_energy_eV_per_atom": -2.47, "energy_above_hull_meV_per_atom": 51, "band_gap_eV": 2.82, "gap_is_direct": false, "least_direct_gap_eV": 2.89, "density_g_per_cm3": 5.29, "volume_Å3_per_atom": 16.51, "magnetic_order_without_4f_moments": "none", "dimensions_of_bonding": 3, "is_polar": false, "nearest_neighbours_Å": {"Cu–O": 1.8, "Y–O": 2.32, "Pr–O": 2.39}, "neighbours": {"Pr": "6 O at 2.39 Å [PrO₆ octahedron, angles 80 to 100°]", "Y": "6 O at 2.32 Å", "Cu": "2 O at 1.80 Å (180° apart)", "O1": "1 Cu at 1.80 Å and 3 Pr at 2.39 Å", "O2": "1 Cu at 1.80 Å and 3 Y at 2.32 Å"}, "shortest_distances_of_other_pairs_Å": {"Y–Cu": 3.48, "Pr–Cu": 3.6, "Pr–Pr": 3.67, "Y–Y": 3.67, "Cu–Cu": 3.67}, "lowest_mixture_of_other_formulas": [{"formula": "Pr2CuO4", "space_group": "I4/mmm", "share_of_atoms": 0.438, "formation_energy_eV_per_atom": -2.778, "structure_is_from": "the Materials Project"}, {"formula": "Y2O3", "space_group": "Ia-3", "share_of_atoms": 0.312, "formation_energy_eV_per_atom": -3.871, "structure_is_from": "the Materials Project"}, {"formula": "CuO", "space_group": "C2/c", "share_of_atoms": 0.125, "formation_energy_eV_per_atom": -0.771, "structure_is_from": "the Materials Project"}, {"formula": "Cu", "share_of_atoms": 0.125}], "energy_above_that_mixture_meV_per_atom": 51}, "structure": {"cell": {"a": 3.666, "c": 11.352}, "sites": [["Pr", "1a", 0, 0, 0], ["Y", "1b", 0, 0, 0.5], ["Cu", "2d", "1/3", "2/3", 0.2566], ["O", "2d", "1/3", "2/3", 0.0979], ["O", "2d", "1/3", "2/3", 0.4153]], "relaxed_in": "r²SCAN", "before_relaxation": {"source": "a calculated one from the Open Quantum Materials Database", "space_group": "P-3m1", "cell": {"a": 3.623, "c": 11.468}, "sites": [["Pr", "1a", 0, 0, 0], ["Y", "1b", 0, 0, 0.5], ["Cu", "2d", "1/3", "2/3", 0.2559], ["O", "2d", "1/3", "2/3", 0.0984], ["O", "2d", "1/3", "2/3", 0.4135]]}}, "notes_on_the_results": {"notes": ["Through its 6 O, Pr shares edges with 6 Pr. Through its 6 O, Y shares edges with 6 Y. That count leaves out Cu.", "Holding 4f in the core leaves false steps in formation energy from one lanthanide to the next. In our tests against measurement, and relative to La₂O₃, the sesquioxides in plain r²SCAN are bound too weakly by 0.4 eV for each Pr, 0.25 for Nd and 0.1 for Sm, and too strongly by up to 0.1 for Tb to Er and 0.2 for Tm. Gd's and Lu's, with 4f in the valence, are 0.15 and 0.2 too weak on that scale. The steps are smaller in alloys. The energy above the hull mostly cancels these steps. r²SCAN binds monovalent Cu in oxides too weakly against divalent Cu and the metal, by about 0.1 eV for each Cu atom in our test against measurement. So it makes Cu₂O unstable against CuO and Cu, though the real one is stable. A frozen 4f shell overstates the lanthanides' contraction. In our r²SCAN tests against measured cells, insulators' volumes were typically 2% too large with Pr or Nd and 1 to 2% too small with Dy to Tm, against 0.5% too large with Y, La or Lu. Pr's filled 4f level can really lie above the anions' bands, and narrow the gap greatly. Pr₂O₃'s measured optical gap is 3.9 eV (quoted by Boust et al., arXiv:2110.00400), while in our test HSE06 gave 5.3 with Pr's 4f shell frozen.", "No moments survive from a start with parallel spins.", "The band gap is indirect, from K to M. The least direct gap lies at M."]}, "run_times": {"relaxation_and_ground_state": ["The learned potential PET-OMat, first guess at the structure, which DFT may not use (8 atoms): 12 s on 4 vCPUs (AMD EPYC).", "Our DFT code, r²SCAN single point, 2 runs (8 atoms): 10 s (98 k-points, spin-polarised) and 11 s (400 k-points) on 4 vCPUs (Intel Xeon).", "Our DFT code, r²SCAN relaxation (8 atoms, 98 k-points, 6 steps): 10 s on 4 vCPUs (Intel Xeon).", "Our DFT code, r²SCAN single point with band energies, 3 runs (8 atoms, 98 k-points): from 9 s (bands at 21 k-points) to 15 s (bands at 76 k-points) on 4 vCPUs (Intel Xeon), summing to 38 s.", "Together these used 5.4 vCPU-minutes."]}}